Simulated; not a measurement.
{"series": "Guests put into the same voids of amorphous Ru₃₇Ta₃₇N₂₆, in which only the guest changes", "guest": "Pt", "host": "amorphous Ru₃₇Ta₃₇N₂₆", "what": "One extra Pt atom, put in turn into each cell's roomiest void and the roomiest that lies 4.5 Å or more from that, and the lowest way that was found out of the place in which it comes to rest. That can be the site of a host atom, which it has pushed away. These are single hops, often uphill or with neighbours moving too, and not a path across the film.", "method": "Plane-wave PAW DFT in our DFT code, in neutral cells at the host's own lattice, with a Gaussian smearing of 0.1 eV and no vibrational terms. r²SCAN relaxed the atoms to about 0.025 eV/Å, and ran climbing-image elastic bands to 0.06, at the one k-point (¼, ¼, ¼) and without the program's default test that a top has only one unstable direction. Its energies are single points with a search for lower electronic states, on a shifted 2×2×2 mesh, with a smooth cutoff centred on 570 eV, and are extrapolated to no smearing. PBEsol and RPBE have the same structures, scaled to the host's volume in that functional, with no relaxation or search of their own, so a very low barrier can come out negative. They start from r²SCAN's state, or for a foreign guest from V to Ni afresh, with a moment on it.", "search": "The learned potential PET-MAD-S 1.6 let the guest fall, up to six times, to any lower state that it found within 2 Å or behind a barrier under 0.3 eV. It then pulled it in up to 16 directions until it rested in a well 2 Å or more away, and relaxed up to six of those paths. r²SCAN ran up to four of the lowest. From r²SCAN's start, another learned potential then made bands to up to 32 points around the guest, and r²SCAN ran up to three of the lowest. Where r²SCAN met a lower start, both searches proposed again from there, for up to six rounds in all. r²SCAN's lowest band from the last start that moves the guest 1.8 Å or more is given, with any that ends in a well preferred.", "definitions": "The solution energy is the cell's with the guest, less the host's and that of an atom of the guest's element. Where the host relaxed to a lower state once the guest was taken out, that state is the reference (host_settled_by_eV). The barrier is the path's top over its start, and the top over the element is the sum of those two. Any settling of the glass along the path counts in its top and end. Where the guest's resting place includes the chief moves of a still lower state, which the same cell reached once a guest was taken out in another run, that one is the reference (host_settled_in_another_run_by_eV). An element's reference is its crystal, relaxed in each functional: face-centred cubic Pt. A rate is (kT/h) exp(−barrier/kT), with that prefactor assumed, for a guest that is already at the start. It ignores the hop back, and so is no rate of diffusion. Neighbours lie within 0.45 Å of the sum of the two covalent radii. Charges and volumes are Bader's, and are null where the program warned of unstable basins at or beside the guest, and for Be, whose charges proved erratic. Moments are Hirshfeld's, and in a host that is otherwise no magnet a small one on the cell alone may be an artefact. atoms_near lists those within 3.6 Å of the guest, by their x, y and z from it in Å. band is at the one k-point, and gives each image's distance of the guest from its start in Å, and its energy in eV. Of the other bands, an unfinished one was usually stopped as too high, so its top is no saddle, and one to no well ends under 0.05 eV below its top. band's_warnings are the program's own codes. estimated_change_at_a_relaxed_volume_eV comes from the pressures and the bulk modulus, and isn't included in any value.", "lab_check": "This missed its check. It rests on three loose measurements of Cu's activation energy, with a mark of 25% on average. The last probably includes the energy of solution, and our mean top over the element is 58% under it. We found no value that we could use for amorphous Ta–N, Ta–Si–N, Ti–Si–N, W–N or a carbide. In 32 scored cases in metallic glasses the same barrier was on average 53% off, and too low in all. So these single hops' barriers and rates shouldn't be taken for those of long-range diffusion. No solution energy was checked.", "known_errors": "Sites differ, so in nitrides and carbides a case's mean solution energy has a standard error of about 0.24 eV (34% of its typical size), and its mean barrier one of 0.23 eV (18%). In other hosts those are 0.16 eV (26%) and 0.18 eV (16%). A missed path leaves a barrier too high, and a missed site leaves a solution energy too high and usually its barrier too low. A settling of the glass that no run exposed counts as binding, and leaves a solution energy too low. The later rounds of the search lowered the first round's top by over 0.1 eV in 161 of 791 voids. In 5% of hops the motion across the top is chiefly the host's, so the barrier of the guest's own step may differ. In 15 cases, a search twice as hard from another seed moved 90 solution energies by a mean of 0.24 eV (31% of their mean size): 22 down and 14 up by over 0.1 eV, and at worst by 2.0. It moved 88 barriers by a mean of 0.29 eV (22% of their mean size): 22 down and 24 up by over 0.1 eV, and at worst by 2.5. It moved those 15 cases' mean barriers by a mean of 0.16 eV (12% of their mean size). Going from the one k-point to the mesh moved 1309 barriers of voids and vacancies by a mean of 0.05 eV (5% of their mean size), and a 3×3×3 mesh then moved 16 voids' barriers by a mean of 0.02 eV (1% of their mean size). VASP's r²SCAN, on the same structures, differed from 23 barriers by a mean of 0.005 eV (0.5% of their mean size). The test of a top's order left 13 voids' barriers unchanged, 12 of them in metallic glasses. Three more, in trial cells of nitrides, gave no comparison, as the repeat found a lower start. No larger cell was tried.", "the_host": {"cells": "3 periodic cells with no surface, chosen from four or five for a low energy and no strong Bragg peak, though so small a cell can be partly ordered or demixed. Learned potentials quenched them from the melt (NEP89, under 1 GPa, at about 40 and 100 K/ps), with springs to keep hot anions from pairing. The learned PET-MAD-S 1.6 annealed each briefly and kept whichever of 540 or more local disturbances, swaps of unlike atoms among them, lowered it, and r²SCAN relaxed it to about zero stress. Such a glass can still settle further, and a deposited film can be more porous, less pure or crystalline.", "atoms_in_a_cell": {"N": 28, "Ru": 40, "Ta": 40}, "in_r²SCAN_without_spin": {"density_g_cm3": 13.24, "one_cell's_rough_bulk_modulus_GPa": 230, "states_at_the_Fermi_level_per_eV_and_atom": 0.48, "mean_Bader_charges_e": {"N": -1.59, "Ru": -0.57, "Ta": 1.68}}}, "over_the_voids": {"solution_energy_eV": {"count": 6, "mean": {"r²SCAN": 0.25, "PBEsol": 0.11, "RPBE": 0.29}, "r²SCAN's_range": [-0.35, 1.22], "r²SCAN's_standard_error": 0.24, "methods'_agreement_beyond_0.05_eV": {"on_each_member's_sign": {"agree": 3, "disagree": 2, "too_close_to_tell": 1}, "on_each_pair's_order": {"agree": 13, "disagree": 0, "too_close_to_tell": 2}}}, "barrier_eV": {"count": 6, "mean": {"r²SCAN": 1.8, "PBEsol": 1.7, "RPBE": 1.58}, "r²SCAN's_range": [1.13, 2.91], "r²SCAN's_standard_error": 0.25, "methods'_agreement_beyond_0.05_eV": {"on_each_member's_sign": {"agree": 6, "disagree": 0}, "on_each_pair's_order": {"agree": 12, "disagree": 2, "too_close_to_tell": 1}}}, "top_over_the_element_eV": {"count": 6, "mean": {"r²SCAN": 2.05, "PBEsol": 1.81, "RPBE": 1.87}, "r²SCAN's_range": [1.0, 3.06], "r²SCAN's_standard_error": 0.3, "methods'_agreement_beyond_0.05_eV": {"on_each_member's_sign": {"agree": 6, "disagree": 0}, "on_each_pair's_order": {"agree": 13, "disagree": 1, "too_close_to_tell": 1}}}}, "voids": [{"cell": 1, "solution_energy_eV": {"r²SCAN": 0.47, "PBEsol": -0.09, "RPBE": 0.39}, "barrier_eV": {"r²SCAN": 1.13, "PBEsol": 1.34, "RPBE": 0.94}, "top_over_the_element_eV": {"r²SCAN": 1.59, "PBEsol": 1.25, "RPBE": 1.33}, "end_over_start_eV": {"r²SCAN": 0.58, "PBEsol": 0.85, "RPBE": 0.49}, "log10_of_the_hop's_rate_per_s": {"100 °C": {"r²SCAN": -2.4, "PBEsol": -5.1, "RPBE": 0.1, "spread": 5.2}, "400 °C": {"r²SCAN": 4.7, "PBEsol": 3.1, "RPBE": 6.1, "spread": 3.0}}, "in_r²SCAN": {"start's_distance_from_the_void_Å": 0.9, "at_the_start": {"neighbours": {"Ru": {"count": 5, "shortest_Å": 2.64, "mean_Å": 2.71}, "Ta": {"count": 4, "shortest_Å": 2.55, "mean_Å": 2.76}}, "charge_e": -0.91, "volume_Å³": 18.4, "moment_μB": 0.0, "atoms_near": "Ta 0.34 -2.52 -0.11; Ta -0.95 1.51 1.91; N -1.35 2.26 -0.04; Ru 1.05 -0.13 2.42; Ru 0.40 2.31 -1.23; Ru -0.98 -1.11 -2.23; Ru -2.69 -0.09 -0.34; Ta 1.76 -0.04 -2.25; Ru -1.62 -1.70 1.64; N 1.99 -1.80 -1.00; N -0.12 0.66 -2.93; Ta 2.95 -0.46 0.38; N 1.05 2.04 2.08; N -1.43 -2.84 -1.18"}, "host_atoms_displaced_over_1_Å_at_the_start": {"N": 1}, "rise_in_the_cell's_pressure_on_insertion_GPa": 1.45, "estimated_change_at_a_relaxed_volume_eV": {"solution_energy": -0.04, "barrier": -0.15}, "at_the_top": {"neighbours": {"Ru": {"count": 3, "shortest_Å": 2.59, "mean_Å": 2.71}, "Ta": {"count": 5, "shortest_Å": 2.46, "mean_Å": 2.87}}, "charge_e": -1.17, "volume_Å³": 21.2, "moment_μB": 0.0, "atoms_near": "Ta -0.94 2.13 0.79; Ta -0.04 -2.09 -1.38; Ru 1.62 0.83 1.84; Ru -2.10 -1.51 0.61; Ta 2.63 0.22 -0.73; Ru 2.14 -1.58 1.07; N 1.60 -1.24 -2.16; N 0.96 -3.04 0.18; Ta -1.51 -0.42 2.84; N -1.72 2.55 -1.10; N 1.03 2.87 1.18; Ru -2.98 0.39 -1.33; Ru 0.00 2.55 -2.21; Ta -0.20 -2.86 1.87; N -2.39 1.42 2.26"}, "moving_most_across_the_top": "the guest", "at_the_end": {"neighbours": {"Ru": {"count": 5, "shortest_Å": 2.58, "mean_Å": 2.72}, "Ta": {"count": 5, "shortest_Å": 2.57, "mean_Å": 2.76}}, "charge_e": -1.35, "volume_Å³": 21.0, "moment_μB": 0.0}, "jump_Å": 2.39, "neighbours_left_behind": 4, "other_atoms_that_moved_over_1_Å": ["Ru 2.0", "N 1.1"], "band": [[0.0, 0.0], [0.1, 0.4], [0.1, 0.22], [0.2, 0.41], [0.6, 0.58], [1.3, 1.12], [1.8, 0.88], [2.2, 0.52], [2.4, 0.25], [2.4, 0.46], [2.4, 0.59]], "band's_warnings": ["neb_end_point"], "other_bands'_tops_eV": ["1.17", "2.65 (unfinished)", "3.01 (unfinished)", "3.03 (unfinished)", "3.44 (unfinished)"], "moved_with_spin": false, "rise_in_the_cell's_pressure_from_start_to_top_GPa": 1.71}}, {"cell": 1, "solution_energy_eV": {"r²SCAN": 1.22, "PBEsol": 0.87, "RPBE": 1.18}, "barrier_eV": {"r²SCAN": 1.85, "PBEsol": 1.61, "RPBE": 1.58}, "top_over_the_element_eV": {"r²SCAN": 3.06, "PBEsol": 2.48, "RPBE": 2.76}, "end_over_start_eV": {"r²SCAN": 1.04, "PBEsol": 0.97, "RPBE": 0.9}, "log10_of_the_hop's_rate_per_s": {"100 °C": {"r²SCAN": -12.1, "PBEsol": -8.8, "RPBE": -8.4, "spread": 3.7}, "400 °C": {"r²SCAN": -0.7, "PBEsol": 1.1, "RPBE": 1.3, "spread": 2.0}}, "host_settled_in_another_run_by_eV": {"r²SCAN": 0.14}, "in_r²SCAN": {"start's_distance_from_the_void_Å": 0.6, "at_the_start": {"neighbours": {"Ta": {"count": 9, "shortest_Å": 2.52, "mean_Å": 2.85}}, "charge_e": -1.58, "volume_Å³": 21.5, "moment_μB": 0.0, "atoms_near": "Ta 2.34 -0.03 0.95; Ta 1.06 0.58 -2.28; Ta -0.53 1.49 2.07; Ta -1.19 -2.32 -0.73; Ta -2.57 0.57 -0.81; N 0.41 -1.94 -2.05; N -2.44 0.92 1.24; N -0.27 -0.49 2.92; Ta -2.14 -1.01 1.90; Ta 0.60 -2.33 1.88; N -1.97 -0.94 -2.17; Ta -0.61 3.00 -0.92; Ta 1.91 -2.48 -0.78; N -1.33 -2.86 1.29; N 0.88 2.57 -2.34; N 2.66 -2.11 1.15"}, "host_atoms_displaced_over_1_Å_at_the_start": {"N": 2, "Ru": 1, "Ta": 1}, "rise_in_the_cell's_pressure_on_insertion_GPa": 2.88, "estimated_change_at_a_relaxed_volume_eV": {"solution_energy": -0.13, "barrier": -0.1}, "at_the_top": {"neighbours": {"Ru": {"count": 4, "shortest_Å": 2.72, "mean_Å": 2.78}, "Ta": {"count": 6, "shortest_Å": 2.61, "mean_Å": 2.86}}, "charge_e": -1.33, "volume_Å³": 21.9, "moment_μB": 0.0, "atoms_near": "Ta 0.92 -1.32 -2.06; Ta -1.24 2.21 -0.73; Ta -0.67 -0.57 2.52; Ru 1.91 0.37 1.89; Ru -0.17 1.96 1.92; Ru 2.55 0.70 -0.81; Ru -2.50 0.87 1.15; Ta -2.47 -1.43 -0.61; N -2.39 -1.17 1.42; Ta 1.69 -2.13 1.30; N -2.15 -0.19 -2.26; N 1.81 0.31 -2.77; Ta 1.58 2.91 0.32"}, "moving_most_across_the_top": "Ta, 2.6 Å from the guest", "at_the_end": {"neighbours": {"Ru": {"count": 5, "shortest_Å": 2.74, "mean_Å": 2.88}, "Ta": {"count": 7, "shortest_Å": 2.65, "mean_Å": 2.98}}, "charge_e": -1.22, "volume_Å³": 21.4, "moment_μB": 0.0}, "jump_Å": 2.46, "neighbours_left_behind": 4, "other_atoms_that_moved_over_1_Å": ["Ta 2.1", "N 1.5", "N 1.3"], "band": [[0.0, 0.0], [0.4, 0.4], [1.1, 0.81], [1.5, 0.73], [1.6, 0.83], [1.7, 1.39], [2.0, 1.95], [2.3, 1.43], [2.4, 1.34], [2.5, 1.21], [2.5, 1.06]], "other_bands'_tops_eV": ["2.87", "1.75 (to no well)", "2.30 (unfinished)", "3.43 (unfinished)", "3.45 (unfinished)"], "moved_with_spin": false, "rise_in_the_cell's_pressure_from_start_to_top_GPa": 0.84}}, {"cell": 2, "solution_energy_eV": {"r²SCAN": -0.02, "PBEsol": -0.16, "RPBE": 0.04}, "barrier_eV": {"r²SCAN": 1.79, "PBEsol": 1.44, "RPBE": 1.39}, "top_over_the_element_eV": {"r²SCAN": 1.77, "PBEsol": 1.29, "RPBE": 1.43}, "end_over_start_eV": {"r²SCAN": 1.24, "PBEsol": 1.01, "RPBE": 0.9}, "log10_of_the_hop's_rate_per_s": {"100 °C": {"r²SCAN": -11.3, "PBEsol": -6.6, "RPBE": -5.9, "spread": 5.4}, "400 °C": {"r²SCAN": -0.2, "PBEsol": 2.3, "RPBE": 2.7, "spread": 2.9}}, "in_r²SCAN": {"start's_distance_from_the_void_Å": 1.4, "at_the_start": {"neighbours": {"N": {"count": 1, "shortest_Å": 2.25, "mean_Å": 2.25}, "Ru": {"count": 1, "shortest_Å": 2.88, "mean_Å": 2.88}, "Ta": {"count": 6, "shortest_Å": 2.58, "mean_Å": 2.81}}, "charge_e": -0.89, "volume_Å³": 22.2, "moment_μB": 0.0, "atoms_near": "N -0.78 -0.70 1.99; Ta -0.60 2.46 -0.46; Ta 1.41 -0.34 2.26; Ta -2.54 -0.06 0.90; Ta 2.04 1.28 -1.35; Ru 1.43 2.18 1.23; Ta -0.36 0.05 -2.89; N 1.54 -2.21 1.35; N 0.31 2.00 -2.31; N 1.67 -0.47 -2.61; N -2.98 -0.89 -0.90; Ta -0.52 -2.71 1.69; N -0.69 -1.94 -2.55; N -2.79 1.76 -0.06"}, "host_atoms_displaced_over_1_Å_at_the_start": {}, "rise_in_the_cell's_pressure_on_insertion_GPa": 0.96, "estimated_change_at_a_relaxed_volume_eV": {"solution_energy": -0.02, "barrier": -0.07}, "at_the_top": {"neighbours": {"N": {"count": 1, "shortest_Å": 2.09, "mean_Å": 2.09}, "Ru": {"count": 2, "shortest_Å": 2.58, "mean_Å": 2.58}, "Ta": {"count": 4, "shortest_Å": 2.57, "mean_Å": 2.73}}, "charge_e": -0.76, "volume_Å³": 21.6, "moment_μB": 0.0, "atoms_near": "N -0.32 -1.91 0.78; Ta -0.02 1.45 -2.12; Ta -0.93 -0.38 2.36; Ru 2.35 0.74 -0.76; Ru -0.57 2.46 0.57; Ta 1.60 -2.11 -0.26; N -2.82 -0.47 1.24; Ta 1.91 1.77 1.76; N -0.35 -0.35 -3.15; N 2.34 -1.01 -2.03; Ru 2.04 -0.56 2.90; Ta -2.43 -2.49 0.93"}, "moving_most_across_the_top": "the guest", "at_the_end": {"neighbours": {"N": {"count": 1, "shortest_Å": 2.2, "mean_Å": 2.2}, "Ru": {"count": 3, "shortest_Å": 2.52, "mean_Å": 2.77}, "Ta": {"count": 4, "shortest_Å": 2.55, "mean_Å": 2.64}}, "charge_e": -0.89, "volume_Å³": 21.0, "moment_μB": 0.0}, "jump_Å": 2.87, "neighbours_left_behind": 5, "other_atoms_that_moved_over_1_Å": ["Ru 1.7"], "band": [[0.0, 0.0], [0.0, 0.06], [0.2, 0.1], [0.7, 0.47], [1.2, 1.33], [1.5, 1.57], [1.9, 1.66], [2.1, 1.72], [2.6, 1.56], [2.9, 1.18], [2.9, 1.24]], "band's_warnings": ["neb_end_point"], "other_bands'_tops_eV": ["1.74", "1.74", "2.83 (unfinished)"], "moved_with_spin": false, "rise_in_the_cell's_pressure_from_start_to_top_GPa": 1.1}}, {"cell": 2, "took_the_site_of_a_host_atom": "Ru", "solution_energy_eV": {"r²SCAN": -0.35, "PBEsol": -0.28, "RPBE": -0.35}, "barrier_eV": {"r²SCAN": 1.35, "PBEsol": 1.18, "RPBE": 1.3}, "top_over_the_element_eV": {"r²SCAN": 1.0, "PBEsol": 0.91, "RPBE": 0.95}, "end_over_start_eV": {"r²SCAN": 0.7, "PBEsol": 0.6, "RPBE": 0.74}, "log10_of_the_hop's_rate_per_s": {"100 °C": {"r²SCAN": -5.4, "PBEsol": -3.1, "RPBE": -4.7, "spread": 2.3}, "400 °C": {"r²SCAN": 3.0, "PBEsol": 4.3, "RPBE": 3.4, "spread": 1.3}}, "in_r²SCAN": {"start's_distance_from_the_void_Å": 4.3, "at_the_start": {"neighbours": {"Ru": {"count": 5, "shortest_Å": 2.55, "mean_Å": 2.84}, "Ta": {"count": 6, "shortest_Å": 2.47, "mean_Å": 2.82}}, "charge_e": -1.45, "volume_Å³": 20.9, "moment_μB": 0.0, "atoms_near": "Ta 0.43 1.96 1.45; Ru -0.92 -2.37 -0.18; Ta 1.65 1.16 -1.71; Ru -2.35 -0.04 -1.30; Ta -0.24 -1.28 -2.47; Ru 1.85 -1.78 -1.11; Ta 2.09 -1.46 1.32; Ta -1.32 2.31 -1.28; Ru 0.30 -0.32 3.00; Ru -1.78 -1.40 2.16; Ta -2.68 1.22 1.15; N -1.39 2.81 0.62; N 1.60 2.88 -0.18"}, "host_atoms_displaced_over_1_Å_at_the_start": {"N": 2, "Ru": 1, "Ta": 1}, "rise_in_the_cell's_pressure_on_insertion_GPa": 1.95, "estimated_change_at_a_relaxed_volume_eV": {"solution_energy": -0.08, "barrier": 0.0}, "at_the_top": {"neighbours": {"Ru": {"count": 5, "shortest_Å": 2.58, "mean_Å": 2.68}, "Ta": {"count": 4, "shortest_Å": 2.52, "mean_Å": 2.76}}, "charge_e": -1.21, "volume_Å³": 19.6, "moment_μB": 0.0, "atoms_near": "Ta 1.79 1.74 -0.36; Ru 2.00 -1.44 0.77; Ru -2.56 -0.01 0.58; Ru -0.54 -1.50 2.16; Ta -1.24 -2.33 -0.46; Ru -1.09 0.88 -2.34; Ta -1.34 2.36 0.37; Ru 1.36 -0.08 -2.43; Ta 0.81 1.45 2.64; N 0.27 3.17 -0.75; Ru -0.45 -1.97 -2.79; N -1.02 2.44 2.39"}, "moving_most_across_the_top": "the guest", "at_the_end": {"neighbours": {"Ru": {"count": 6, "shortest_Å": 2.6, "mean_Å": 2.75}, "Ta": {"count": 4, "shortest_Å": 2.59, "mean_Å": 2.76}}, "charge_e": -1.14, "volume_Å³": 19.4, "moment_μB": 0.0}, "jump_Å": 2.39, "neighbours_left_behind": 5, "other_atoms_that_moved_over_1_Å": ["Ta 1.9", "N 1.3", "Ta 1.1", "Ta 1.1"], "band": [[0.0, 0.0], [0.1, 0.33], [0.2, 0.69], [0.3, 0.58], [0.4, 0.5], [0.6, 0.5], [0.8, 0.75], [1.3, 1.0], [1.9, 1.28], [2.2, 0.93], [2.4, 0.68]], "other_bands'_tops_eV": ["2.13", "2.22", "1.99 (unfinished)", "2.21 (unfinished)"], "moved_with_spin": false, "rise_in_the_cell's_pressure_from_start_to_top_GPa": -0.02}}, {"cell": 3, "solution_energy_eV": {"r²SCAN": -0.29, "PBEsol": -0.15, "RPBE": 0.07}, "barrier_eV": {"r²SCAN": 2.91, "PBEsol": 3.15, "RPBE": 2.56}, "top_over_the_element_eV": {"r²SCAN": 2.62, "PBEsol": 3.0, "RPBE": 2.63}, "end_over_start_eV": {"r²SCAN": 2.58, "PBEsol": 2.77, "RPBE": 2.19}, "log10_of_the_hop's_rate_per_s": {"100 °C": {"r²SCAN": -26.5, "PBEsol": -29.6, "RPBE": -21.7, "spread": 7.9}, "400 °C": {"r²SCAN": -8.7, "PBEsol": -10.4, "RPBE": -6.0, "spread": 4.4}}, "in_r²SCAN": {"start's_distance_from_the_void_Å": 1.2, "at_the_start": {"neighbours": {"Ru": {"count": 1, "shortest_Å": 3.03, "mean_Å": 3.03}, "Ta": {"count": 8, "shortest_Å": 2.66, "mean_Å": 2.87}}, "charge_e": -1.29, "volume_Å³": 21.4, "moment_μB": 0.0, "atoms_near": "Ta 1.69 -1.48 -1.41; Ta 1.51 1.88 -1.23; Ta -0.16 -2.11 1.77; N -2.50 0.88 -0.85; Ta 1.30 1.49 2.01; Ta -1.67 -0.46 -2.23; N 1.32 -0.59 2.46; Ta -2.74 -0.47 0.75; N 1.44 -2.47 0.46; Ta -1.70 2.38 0.37; Ru -1.58 -2.55 -0.47; N -1.52 -0.77 2.54; N -0.24 2.89 -1.02; N 0.37 -1.07 -3.05; N 2.80 0.20 -1.75; Ru -1.68 1.24 2.60; Ta 2.97 -1.03 1.24"}, "host_atoms_displaced_over_1_Å_at_the_start": {"N": 4}, "rise_in_the_cell's_pressure_on_insertion_GPa": 1.49, "estimated_change_at_a_relaxed_volume_eV": {"solution_energy": -0.04, "barrier": -0.52}, "at_the_top": {"neighbours": {"N": {"count": 1, "shortest_Å": 2.33, "mean_Å": 2.33}, "Ru": {"count": 3, "shortest_Å": 2.66, "mean_Å": 2.69}, "Ta": {"count": 4, "shortest_Å": 2.47, "mean_Å": 2.62}}, "charge_e": -1.16, "volume_Å³": 22.0, "moment_μB": 0.0, "atoms_near": "N 0.57 -0.54 -2.19; Ta -0.87 1.28 -1.92; Ta 0.38 -2.17 1.14; Ta -1.30 0.53 2.12; Ru 0.51 2.61 -0.01; Ru 1.53 0.87 2.03; Ru 2.26 0.70 -1.31; Ta -0.39 -2.36 -1.79; N -1.22 -1.58 2.35; N 1.30 -2.83 -0.75; N -2.60 1.86 -1.33; N -1.01 -3.36 0.20"}, "moving_most_across_the_top": "the guest", "at_the_end": {"neighbours": {"N": {"count": 1, "shortest_Å": 2.16, "mean_Å": 2.16}, "Ru": {"count": 3, "shortest_Å": 2.57, "mean_Å": 2.63}, "Ta": {"count": 4, "shortest_Å": 2.47, "mean_Å": 2.68}}, "charge_e": -1.04, "volume_Å³": 21.0, "moment_μB": 0.0}, "jump_Å": 2.94, "neighbours_left_behind": 5, "other_atoms_that_moved_over_1_Å": ["Ru 1.6"], "band": [[0.0, 0.0], [0.1, 0.1], [0.1, 0.15], [0.1, 0.39], [0.2, 0.74], [0.5, 1.33], [1.5, 2.79], [2.1, 2.93], [2.6, 2.95], [2.9, 2.88], [2.9, 2.65]], "other_bands'_tops_eV": ["3.50", "3.99 (to no well)", "3.20 (unfinished)", "3.97 (unfinished)", "3.99 (unfinished)", "4.30 (unfinished)"], "moved_with_spin": false, "rise_in_the_cell's_pressure_from_start_to_top_GPa": 3.9}}, {"cell": 3, "solution_energy_eV": {"r²SCAN": 0.48, "PBEsol": 0.45, "RPBE": 0.43}, "barrier_eV": {"r²SCAN": 1.77, "PBEsol": 1.48, "RPBE": 1.68}, "top_over_the_element_eV": {"r²SCAN": 2.25, "PBEsol": 1.93, "RPBE": 2.11}, "end_over_start_eV": {"r²SCAN": 1.06, "PBEsol": 0.96, "RPBE": 1.01}, "log10_of_the_hop's_rate_per_s": {"100 °C": {"r²SCAN": -11.1, "PBEsol": -7.1, "RPBE": -9.9, "spread": 4.0}, "400 °C": {"r²SCAN": -0.1, "PBEsol": 2.1, "RPBE": 0.5, "spread": 2.2}}, "in_r²SCAN": {"start's_distance_from_the_void_Å": 0.6, "at_the_start": {"neighbours": {"Ru": {"count": 2, "shortest_Å": 2.51, "mean_Å": 2.56}, "Ta": {"count": 7, "shortest_Å": 2.52, "mean_Å": 2.77}}, "charge_e": -1.42, "volume_Å³": 19.1, "moment_μB": 0.0, "atoms_near": "Ru 0.54 1.70 -1.77; Ta -0.78 1.63 1.76; Ta 1.54 -0.49 2.00; Ta -0.88 -0.93 -2.24; Ru 0.20 -2.57 0.34; Ta 2.35 -0.86 -1.10; Ta -2.25 -1.67 0.44; N -2.52 0.31 1.38; Ta -2.52 1.37 -0.49; N 2.88 0.39 0.44; N -2.62 -0.53 -1.30; N -0.26 -0.07 3.09; Ta 2.15 2.33 0.53; N -1.52 2.12 -2.18; N 0.66 3.38 -0.53; N -1.65 3.10 0.49"}, "host_atoms_displaced_over_1_Å_at_the_start": {"N": 1}, "rise_in_the_cell's_pressure_on_insertion_GPa": 3.16, "estimated_change_at_a_relaxed_volume_eV": {"solution_energy": -0.19, "barrier": 0.06}, "at_the_top": {"neighbours": {"N": {"count": 1, "shortest_Å": 2.16, "mean_Å": 2.16}, "Ru": {"count": 2, "shortest_Å": 2.46, "mean_Å": 2.74}, "Ta": {"count": 7, "shortest_Å": 2.56, "mean_Å": 2.88}}, "charge_e": -1.16, "volume_Å³": 19.8, "moment_μB": 0.0, "atoms_near": "N -1.81 0.88 0.78; Ru 0.91 -2.28 -0.01; Ta 0.11 -0.44 -2.52; Ta -0.13 2.30 1.18; Ta -2.39 -0.89 -0.76; Ta 2.15 0.18 1.59; Ta -1.83 1.95 -1.12; N 0.54 0.99 2.79; Ru 1.16 1.95 -1.98; N -1.84 0.25 -2.48; Ru 0.13 -2.06 2.63; Ta 2.99 -0.36 -1.48; Ta -1.53 0.58 2.95; N 3.37 0.93 -0.02"}, "moving_most_across_the_top": "Ta, 2.7 Å from the guest", "at_the_end": {"neighbours": {"Ru": {"count": 5, "shortest_Å": 2.46, "mean_Å": 2.65}, "Ta": {"count": 5, "shortest_Å": 2.59, "mean_Å": 2.98}}, "charge_e": -1.12, "volume_Å³": 20.0, "moment_μB": 0.0}, "jump_Å": 3.64, "neighbours_left_behind": 6, "other_atoms_that_moved_over_1_Å": ["Ru 1.9"], "band": [[0.0, 0.0], [0.1, 0.11], [0.3, 0.91], [1.0, 1.71], [1.5, 1.05], [2.0, 0.82], [2.6, 1.07], [2.9, 1.56], [3.1, 1.1], [3.3, 0.86], [3.6, 0.78]], "other_bands'_tops_eV": ["1.71", "1.71", "1.79", "1.79", "2.49 (unfinished)"], "moved_with_spin": false, "rise_in_the_cell's_pressure_from_start_to_top_GPa": -0.49}}], "run_times": ["a search for paths on the learned potential PET-MAD-S 1.6 (109 atoms): 5,420 s on 16 vCPUs (AMD EPYC).", "r²SCAN relaxations and elastic bands in our DFT code, for a guest in a void, 17 runs (109 atoms): 86 to 225 s each on one H100.", "searches for saddles and their ends with a learned potential, and not DFT, 8 runs (109 atoms): 43 to 142 s each on one shared H100.", "searches for lower electronic states, and single points in r²SCAN, PBEsol and RPBE, in our DFT code, 6 runs (109 atoms): 147 to 183 s each on one H100.", "a search for paths on the learned potential PET-MAD-S 1.6, 3 runs (109 atoms): 2,688 to 3,730 s each on 4 vCPUs (AMD EPYC).", "r²SCAN relaxation of an element's crystal in our DFT code (1 atoms): 10 s on 8 vCPUs (AMD EPYC).", "PBEsol relaxation of an element's crystal in our DFT code (1 atoms): 7 s on 8 vCPUs (AMD EPYC).", "RPBE relaxation of an element's crystal in our DFT code (1 atoms): 7 s on 8 vCPUs (AMD EPYC).", "searches for lower electronic states, and single points in r²SCAN, PBEsol and RPBE, in our DFT code, 3 runs (108 atoms): 1,904 to 2,541 s each on 16 vCPUs (AMD EPYC, Intel Xeon)."]}